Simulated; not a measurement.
{"formula": "TlCu2Br2Cl", "space_group": "Cmcm", "property": "orbital make-up of the electronic states", "method": {"name": "r²SCAN+rVV10, with Löwdin's projections of the states", "program": "our DFT code", "known_error": "In our tests on 61 crystals, our DFT code and VASP agreed within 0.05 eV on a centre and 1 point on a share nine times in ten, but another choice of orbitals often changes a share by 10 to 60% of itself, and typically moves a centre by 0.1 eV, or by 0.3 for an early metal's d and 0.7 for a metal's p."}, "notes": ["Our DFT code projects the states on free atoms' orbitals, made orthogonal by Löwdin's method, and our own script averages over energy, so counts and shares are approximate.", "A shell's centre is the mean energy of the middle 80% of its filled states, over all its element's atoms, and its marks are the means around their 10% and 90% points. Its count includes its share of the bonds, so a formally empty shell has one too.", "The shares of the highest filled and the lowest empty state are means over any states that are degenerate with them. Those within 0.3 eV can differ, since a flatter band nearby can outweigh that state.", "The rest of the states lies in shells that aren't named, such as most elements' outer s, or in no orbital, as between the atoms. Most metals' empty p shells aren't projected on, so their neighbours' counts and shares take in part of that weight.", "These states are calculated without spin–orbit coupling, which would split Br 4p and Tl 6p.", "The remaining notes are on the crystal's structure and ground state.", "r²SCAN binds monovalent Cu in halides too weakly against divalent Cu and the metal, by 0.3 to 0.5 eV for each Cu atom in our tests against measurement. So it makes the real CuCl, CuBr and CuI unstable, and halides with less Cu too stable.", "r²SCAN+rVV10 puts Cu's and Ag's filled d levels too high, so such a compound's gap is typically 1 to 2 eV too narrow, and can close.", "With spin–orbit coupling a gap in r²SCAN+rVV10 is usually too narrow, so it needn't be nearer the real one than the gap without."], "values": {"filled_shells": {"Tl 6s": {"electrons_per_atom": 2.0, "centre_eV": -4.71, "lower_mark_eV": -6.2, "upper_mark_eV": -2.4}, "Tl 6p": {"electrons_per_atom": 0.8, "centre_eV": null, "lower_mark_eV": null, "upper_mark_eV": -0.9}, "Cu 3d": {"electrons_per_atom": 9.8, "centre_eV": -1.06, "lower_mark_eV": -3.1, "upper_mark_eV": -0.2}, "Br 4p": {"electrons_per_atom": 5.4, "centre_eV": -3.43, "lower_mark_eV": -5.2, "upper_mark_eV": -0.9}, "Cl 3p": {"electrons_per_atom": 5.5, "centre_eV": -4.61, "lower_mark_eV": -6.0, "upper_mark_eV": -1.3}}, "shares_within_0.3_eV_of_the_valence_band_top_percent": {"Cu 3d": 75, "Br 4p": 13, "Cl 3p": 9, "Tl 6p": 1, "the rest": 1}, "shares_within_0.3_eV_of_the_conduction_band_bottom_percent": {"Tl 6p": 69, "Br 4p": 8, "Cl 3p": 2, "Cu 3d": 1, "Tl 6s": 1, "the rest": 21}, "shares_of_the_highest_filled_state_percent": {"Cu 3d": 66, "Br 4p": 18, "Cl 3p": 13, "Tl 6s": 2, "the rest": 1}, "shares_of_the_lowest_empty_state_percent": {"Tl 6p": 71, "Br 4p": 8, "Cl 3p": 1, "the rest": 19}}, "structure": {"cell": {"a": 9.613, "b": 12.117, "c": 5.141}, "sites": [["Tl", "4c", 0, 0.2052, 0.25], ["Cu", "8e", 0.3309, 0, 0], ["Br", "8g", 0.207, 0.8646, 0.25], ["Cl", "4c", 0, 0.6061, 0.25]], "relaxed_in": "r²SCAN+rVV10", "starting_structure": "a calculated one from the Alexandria database"}, "ground_state": {"method": "r²SCAN+rVV10", "program": "our DFT code", "energy_above_hull_meV_per_atom": 36, "magnetic_order": "none"}, "notes_on_the_results": {"notes": ["Part of Tl 6p lies far down, among the s bands, which pull its lower mark down to −15.8 eV, and can pull its centre too, which comes out at −5.71 eV, so neither is given as a value.", "Energies are from the valence-band top, and states are counted down to −12 eV, or −17 for Tl 6s, Tl 6p, Br 4p and Cl 3p. A shell may have gaps between its marks, so its centre is a mean and needn't be a level. Weight in a distant band can pull a mark far out, and the centre too."]}, "run_times": {"this_property": ["Our DFT code, r²SCAN+rVV10 single point with density of states (12 atoms, 80 k-points, 704-point k-mesh for the density of states): 53 s on 16 vCPUs (Intel Xeon)."]}}